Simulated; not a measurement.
{"formula": "Yb5Pb3", "space_group": "P6_3/mcm", "property": "magnetic ground state among collinear orders", "method": {"name": "r²SCAN", "program": "dft", "known_error": "On compounds of Ce, Yb and the actinides in our tests, it told rightly whether a magnet has a net moment or is an antiferromagnet in 29 of 41, and gave moments to 30 of 43 that have no magnetic order. Its competing phases and elements may have used any of our builds. Put on one zero, their energies agreed within 0.13 meV per atom in nine of ten, but about one magnetic run in fifty ended in another state."}, "notes": ["The moments are spins alone, and a site's is that within a sphere whose radius is about 0.4 of its atom's shortest bond.", "A label such as Yb1 counts that element's sites, in the structure's order.", "The values with spin–orbit coupling rest on a further run, with no atom moved and the spins started along c. All the others leave it out.", "r²SCAN binds trivalent Yb too weakly, by about 0.6 eV for each Yb atom beyond its usual error, and divalent YbCl₂ by 0.4, in our tests against measurement. It also puts Yb's filled 4f levels too high, which narrows the gap of a compound of divalent Yb or closes it."], "caution": "Some of these results are doubtful; see the notes after them.", "values": {"magnetic_order": "ferromagnetic", "kind_of_order_is_decided_in_this_method": false, "net_moment_μB_per_formula_unit": 1.25, "magnetisation_T": 0.058, "site_moments_μB": {"Yb1": 0.2, "Yb2": 0.21}, "spin_polarisation_at_fermi_level_percent": -73, "with_spin_orbit": {"sizes_of_spin_moments_μB": {"Yb": 0.15}, "net_spin_moment_μB_per_formula_unit": 0.83}, "without_it_on_the_same_k_points": {"sizes_of_spin_moments_μB": {"Yb": 0.21}, "net_spin_moment_μB_per_formula_unit": 1.25}, "list_of_orders": [{"order": "spins opposed in none of the Yb1–Yb1 pairs at 3.41 Å and 1/3 of the Yb1–Yb2 pairs at 3.78 Å", "energy_meV_per_magnetic_atom": -0.3}, {"order": "spins opposed in half of the Yb1–Yb1 pairs at 3.41 Å and 1/4 of the Yb1–Yb2 pairs at 3.78 Å", "energy_meV_per_magnetic_atom": -0.1}, {"order": "parallel spins", "energy_meV_per_magnetic_atom": 0}, {"order": "spins opposed in all of the Yb1–Yb1 pairs at 3.41 Å and half of the Yb1–Yb2 pairs at 3.78 Å", "energy_meV_per_magnetic_atom": 0.3}]}, "structure": {"cell": {"a": 9.199, "c": 6.812}, "sites": [["Yb", "4d", "1/3", "2/3", 0], ["Yb", "6g", 0.2742, 0, 0.25], ["Pb", "6g", 0.6223, 0, 0.25]], "relaxed_in": "r²SCAN", "starting_structure": "a measured one from the Crystallography Open Database"}, "ground_state": {"method": "r²SCAN", "program": "dft", "energy_above_hull_meV_per_atom": 0}, "notes_on_the_results": {"notes": ["By their coarse meshes of k-points, the list's energies can be several meV off.", "The polarisation is averaged over about 0.1 eV, and is negative since it favours the minority spin.", "Learned potentials relaxed some other structures of this formula and put them higher, and DFT didn't calculate them, so one may still be lower.", "The magnetic order is undecided, since the lowest states are too close to rank with confidence. One of them has opposed spins and no net moment, and the values are for another. DFT often gives a metal weak moments that the real one lacks, so this one's may not be real.", "No state is clearly lower than this one, of those found from 51 collinear starts. The list's distances and energies, per Yb, are from rougher runs with fewer k-points, on the structure relaxed from parallel spins. With the two compared states relaxed and with the full k-points, the lowest of them lies 0.2 meV per Yb below this state, which is too little to count. The list leaves out further states, from +0.1 up.", "Spin–orbit coupling takes the ground state's density of states at the Fermi level from 2.32 to 5.83 per eV per atom. So large a change may come from a sharp peak, and is then unreliable."]}}